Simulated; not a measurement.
{"material": "amorphous Al₆₈La₃₂ oxide", "family": "silicate glasses and oxynitrides", "design": {"base": "Al", "second": "La", "second_percent": 32, "third": null, "third_percent": 0, "fourth": null, "fourth_percent": 0, "nitrogen": 0}, "nominal_atomic_percent": {"Al": 27.2, "La": 12.8, "O": 60.0}, "method": "One cell of this glass, which learned potentials quenched from the melt and DFT then relaxed. One cell's values scatter about the glass's. Springs kept the hot anions from pairing. So fast a quench leaves more disorder than a real glass has, and the composition may really crystallise or unmix. VASP then calculated the cells in r²SCAN+rVV10 at one k-point, without spin. A cell counts as relaxed if no force is over 0.15 eV/Å. A learned potential proposes how the ions follow a strain or a field, and directions in which it slides are pinned. That can leave one cell's modulus a fifth too high. The moduli are Voigt's averages, an upper bound. Neighbours are counted within 1.32 times the cation's usual distance to its three nearest anions, and their means are over the cations. The mean bond length averages each kind of bond's median. The formation energy is from the elements' crystals and molecules, whose runs had their own cutoff and k-meshes, with no correction. The electrons' responses are plain r²SCAN's. The spectrum is of independent electrons on a finer mesh, with the empty bands raised by HSE06's shift. Tauc's line is fitted where α is 30,000 to 200,000 per cm, and no gap is given where it ends well below the cells' lowest transitions. The index is at 633 nm, from ε∞ in a finite field, with that spectrum's dispersion.", "check_against_measurements": {"summary": "Against measurements on dense films and bulk glasses of oxides and oxynitrides, this method's mean error, and its root-mean-square error in a change, were: density 1% low and 5% (45 cases); Young's modulus 18% low and 21% (29 cases); index 1% high and 3% (34 cases); dielectric constant κ 3% low and 37% (76 cases); Tauc gap 13% low and 23% (31 cases, and 1 with no value). Over amorphous materials of all sorts, they were 1% high and 2% for 50 bond lengths, and 1% high and 13% for 53 coordination numbers. No formation energy or thermal conductivity was compared.", "properties": {"density": {"bar": "met", "least_change_taken_as_resolved": "12%"}, "Young's modulus": {"bar": "missed, with an error in a change of 21% (23% among films), against a bar of 11% and 64% for predicting no change", "least_change_taken_as_resolved": "26%"}, "refractive index": {"bar": "missed, with an error in a change of 4.1% among films, against a bar of 3.5% and 19% for predicting no change", "least_change_taken_as_resolved": "7%"}, "dielectric constant κ": {"bar": "missed, with an error in a change of 37% (45% among films), against a bar of 15% and 90% for predicting no change", "least_change_taken_as_resolved": "45%"}, "Tauc gap": {"bar": "missed, with an error in a change of 23%, against a bar of 9% and 39% for predicting no change", "least_change_taken_as_resolved": "26%"}, "mean bond length": {"bar": "missed, with an error in a change of 2.7% among films, against a bar of 2% and 22% for predicting no change", "least_change_taken_as_resolved": "4%"}, "mean coordination number": {"bar": "missed, with an error in a change of 13% (15% among films), against a bar of 10% and 69% for predicting no change", "least_change_taken_as_resolved": "17%"}}}, "atoms_in_the_cell": {"Al": 27, "La": 13, "O": 60}, "density_g_per_cm3": 4.385, "youngs_modulus_gpa": 97.727, "mean_coordination": 5.1, "mean_bond_length_angstrom": 2.104, "formation_energy_ev_per_atom": -3.381, "bulk_modulus_gpa": 88.311, "shear_modulus_gpa": 37.143, "failures": [], "structure_from_the_learned_potential": {"cubic_cell_side_angstrom": 10.972, "positions_angstrom": {"Al": [[6.998, 6.846, 6.44], [2.465, 5.125, 3.504], [2.156, 1.744, 7.758], [10.274, 9.695, 4.804], [10.325, 5.854, 2.394], [4.469, 6.182, 1.507], [9.87, 6.779, 5.115], [10.256, 1.084, 3.641], [5.943, 2.021, 4.567], [10.565, 7.874, 10.226], [2.159, 1.166, 10.812], [3.764, 10.174, 1.028], [8.793, 5.143, 10.465], [3.087, 10.552, 6.917], [4.508, 7.932, 7.65], [3.091, 7.567, 10.911], [5.374, 5.627, 9.256], [6.92, 4.187, 6.403], [8.965, 8.695, 7.379], [5.243, 1.907, 1.421], [7.326, 2.141, 10.318], [7.128, 10.279, 3.858], [4.55, 2.751, 9.51], [8.082, 0.779, 1.323], [3.143, 3.734, 0.922], [7.362, 7.288, 9.615], [9.375, 3.403, 8.494]], "La": [[1.569, 5.162, 9.034], [8.345, 1.012, 6.457], [0.159, 3.737, 5.335], [4.314, 8.321, 4.128], [0.019, 3.011, 1.141], [3.859, 4.762, 6.302], [5.974, 10.209, 9.534], [1.176, 8.062, 6.747], [7.395, 4.559, 3.055], [7.791, 8.122, 1.738], [2.613, 1.239, 3.82], [10.361, 10.85, 9.251], [0.919, 9.003, 1.986]], "O": [[10.108, 1.713, 5.278], [5.522, 7.418, 8.982], [6.126, 5.34, 7.514], [4.873, 0.46, 0.533], [1.637, 0.027, 7.926], [4.694, 3.206, 0.267], [9.297, 4.873, 1.265], [10.236, 4.757, 9.269], [0.577, 2.315, 3.304], [8.159, 0.608, 10.541], [7.041, 5.487, 5.204], [4.146, 8.954, 10.801], [0.391, 10.635, 3.719], [7.147, 8.675, 10.665], [3.08, 1.789, 9.356], [6.238, 0.343, 4.947], [10.936, 8.094, 4.526], [0.032, 6.009, 6.243], [2.124, 10.523, 0.463], [10.137, 7.497, 1.991], [8.556, 7.742, 5.762], [3.182, 7.429, 1.766], [8.417, 3.405, 10.01], [3.465, 10.156, 2.758], [7.87, 7.387, 7.961], [6.976, 5.606, 10.168], [1.773, 4.279, 0.049], [2.491, 3.731, 4.618], [0.524, 1.583, 10.435], [2.574, 2.108, 1.342], [9.509, 1.325, 2.077], [9.077, 6.914, 10.441], [4.284, 9.679, 7.856], [10.453, 9.369, 0.169], [5.416, 7.63, 6.188], [2.727, 9.435, 5.626], [3.068, 6.852, 7.695], [0.885, 5.137, 2.76], [1.368, 7.37, 10.431], [8.836, 10.556, 4.275], [10.435, 8.327, 8.515], [4.903, 2.111, 3.132], [5.577, 3.101, 5.939], [8.052, 10.135, 7.982], [4.191, 4.294, 8.783], [7.236, 10.509, 2.112], [1.602, 3.377, 7.395], [9.464, 5.548, 3.915], [9.855, 1.792, 8.129], [6.978, 2.241, 1.139], [10.214, 9.812, 6.525], [6.567, 8.652, 3.725], [7.521, 2.721, 4.265], [8.429, 3.624, 7.029], [4.118, 6.072, 10.724], [6.035, 1.895, 9.185], [3.199, 1.26, 6.351], [3.661, 4.769, 2.233], [3.117, 6.323, 4.591], [6.056, 6.354, 2.126]]}}, "structure_relaxed_by_dft": {"cubic_cell_side_angstrom": 10.978, "positions_angstrom": {"Al": [[7.005, 6.868, 6.438], [2.474, 5.123, 3.502], [2.137, 1.745, 7.771], [10.303, 9.704, 4.811], [10.337, 5.85, 2.4], [4.464, 6.184, 1.501], [9.879, 6.783, 5.119], [10.258, 1.082, 3.639], [5.963, 2.018, 4.552], [10.558, 7.874, 10.247], [2.161, 1.158, 10.821], [3.771, 10.178, 1.038], [8.785, 5.147, 10.481], [3.08, 10.562, 6.928], [4.505, 7.943, 7.659], [3.084, 7.576, 10.909], [5.362, 5.636, 9.258], [6.914, 4.208, 6.421], [8.969, 8.702, 7.384], [5.254, 1.904, 1.423], [7.329, 2.143, 10.319], [7.156, 10.285, 3.865], [4.549, 2.745, 9.515], [8.09, 0.78, 1.318], [3.142, 3.729, 0.921], [7.358, 7.289, 9.615], [9.373, 3.416, 8.505]], "La": [[1.57, 5.171, 9.038], [8.357, 1.022, 6.46], [0.153, 3.74, 5.337], [4.341, 8.329, 4.136], [0.016, 3.01, 1.133], [3.839, 4.726, 6.305], [5.965, 10.215, 9.532], [1.17, 8.07, 6.759], [7.395, 4.571, 3.063], [7.802, 8.131, 1.727], [2.605, 1.239, 3.828], [10.363, 10.856, 9.262], [0.915, 9.008, 1.991]], "O": [[10.143, 1.701, 5.288], [5.525, 7.429, 8.986], [6.098, 5.356, 7.51], [4.877, 0.458, 0.536], [1.63, 0.022, 7.942], [4.691, 3.193, 0.269], [9.305, 4.873, 1.272], [10.231, 4.775, 9.276], [0.565, 2.321, 3.3], [8.165, 0.612, 10.541], [7.056, 5.5, 5.215], [4.139, 8.962, 10.809], [0.408, 10.646, 3.722], [7.153, 8.685, 10.659], [3.077, 1.781, 9.366], [6.265, 0.344, 4.956], [10.95, 8.096, 4.525], [0.036, 6.014, 6.252], [2.125, 10.527, 0.48], [10.136, 7.491, 1.988], [8.571, 7.752, 5.767], [3.174, 7.432, 1.763], [8.423, 3.409, 10.024], [3.481, 10.163, 2.773], [7.876, 7.392, 7.964], [6.973, 5.6, 10.156], [1.782, 4.279, 0.036], [2.482, 3.728, 4.615], [0.527, 1.58, 10.434], [2.56, 2.109, 1.343], [9.524, 1.32, 2.066], [9.068, 6.918, 10.455], [4.272, 9.688, 7.873], [10.451, 9.374, 0.181], [5.432, 7.671, 6.2], [2.731, 9.428, 5.644], [3.064, 6.865, 7.71], [0.895, 5.141, 2.755], [1.354, 7.37, 10.436], [8.868, 10.57, 4.27], [10.428, 8.331, 8.534], [4.905, 2.106, 3.132], [5.595, 3.112, 5.913], [8.053, 10.149, 7.97], [4.187, 4.291, 8.793], [7.256, 10.512, 2.118], [1.605, 3.389, 7.394], [9.481, 5.544, 3.923], [9.86, 1.807, 8.135], [6.982, 2.236, 1.134], [10.229, 9.806, 6.534], [6.59, 8.657, 3.732], [7.546, 2.7, 4.226], [8.417, 3.624, 7.041], [4.114, 6.081, 10.72], [6.037, 1.895, 9.185], [3.179, 1.265, 6.356], [3.667, 4.766, 2.23], [3.15, 6.309, 4.593], [6.059, 6.361, 2.117]]}}, "run_times": ["melt and quench on the learned potential PET-MAD-S 1.6 (with VASP's single points, to correct its pressure), 6 runs (100 atoms): 5,394 to 8,168 s each on 4 vCPUs (AMD EPYC).", "r²SCAN+rVV10 relaxation in VASP, 6 runs (100 atoms): 460 to 786 s each on 16 vCPUs (AMD EPYC).", "r²SCAN response to a field in VASP, 4 runs (100 atoms): 2,182 to 2,895 s each on 16 vCPUs (AMD EPYC).", "r²SCAN+rVV10 force constants in VASP, 4 runs (100 atoms): 723 to 911 s each on 16 vCPUs (AMD EPYC).", "r²SCAN+rVV10 elastic constants in VASP, 5 runs (100 atoms): 941 to 4,863 s each on 16 vCPUs (AMD EPYC, Intel Xeon).", "HSE06 levels in VASP, 4 runs (100 atoms): 253 to 362 s each on 16 vCPUs (AMD EPYC).", "r²SCAN optical spectrum in VASP, 4 runs (100 atoms): 766 to 874 s each on 16 vCPUs (AMD EPYC, Intel Xeon).", "r²SCAN+rVV10 elastic constants in VASP, with no result: 1,528 s on 16 vCPUs (AMD EPYC)."]}